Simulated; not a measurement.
{"film": "amorphous InGaZnO₄ (cooled at 270 K/ps)", "defect": "one added H", "method": "Plane-wave PAW DFT in VASP 6.6.1, with the potentials In_d, Ga_d_GW, Zn, O and H, at 450 eV, in a periodic amorphous cell of about 72 metal atoms, made self-consistent at the one k-point (¼, ¼, ¼). Each run begins with a rough one in PBEsol, which in a charged cell gives a BRMIX warning, as it starts from neutral atoms. Every run is a single point at a structure that r²SCAN relaxed in our DFT code, in a cell that a learned potential had quenched. A defect's structure is a minimum from a search about one site. It needn't be the lowest there, nor its charge the stable one. The cell has one defect for about 100 O, and a uniform background cancels any charge. Its O are matched to the perfect film's by the least movement, which also names any vacant site, and a distance from the defect is from the nearest of that site and its H. r²SCAN and LAK are meta-GGAs, and HSE06 is a screened hybrid. A quadrupole coupling, as NMR sees it, is C_Q = eQV_zz/h, where V_zz is the largest principal value in size of the electric field gradient at the nucleus, with the atoms at rest and no spin. η is that tensor's asymmetry, from 0 to 1, and near 1 the sign of C_Q means little. Q is 2.85783 for ²H, −25.58 for ¹⁷O, 772 for ¹¹⁵In, 107 for ⁷¹Ga and 122 for ⁶⁷Zn, in mb (Pyykkö, Mol. Phys. 116, 1328, 2018), the last good to 8%. The cores are frozen, so their polarisation is left out. The atoms described are any H, any hydroxyl's O, the nearest metal to any H on metal and, where electrons are trapped, the nearby metal or pair of metals whose spheres gain most s electrons in r²SCAN. Beside an H, those must also match the metals that hold the electrons in our DFT code. If that leaves no O or no metal, the most changed one is added, which is that within 4 Å whose 1s level the defect moves most, up or down. In, Ga and Zn count as bonded to O within 2.65, 2.35 and 2.5 Å, and to H within 2.45, 2.2 and 2.25, and H to O within 1.3.", "film's_making": "The film is modelled by 8 cubic, periodic and stoichiometric cells of 168 atoms, with no surface and no hydrogen of their own. A learned potential cooled each from a melt, at 270 K/ps from 1,900 to 700 K, at no pressure. r²SCAN relaxed the cells to zero pressure, though a cube keeps a shear stress of about 1 GPa, and aged them: it put a vacancy (neutral, and +2) or a proton at each O, or a hydride beside each metal atom, relaxed, undid that and relaxed again, and kept any form that was over 0.04 eV lower with no O–O or metal–metal bond. A wider search can still find lower ones. A sputtered or ALD film isn't made so, and its structure may differ.", "known_errors": "Against PySCF's r²SCAN with all electrons in 11 small molecules, the gradients at In, Ga and Zn were on average 10 to 12% too small with the usual potentials, and 2 to 4% with semicore ones, which free the next s and p shells. With either they were about 4% too small at O, and 3% too large at H. In four cells of amorphous InGaZnO₄, semicore potentials raised In's by 10%, Ga's by 9% and Zn's by 4%. No value here is corrected for that. In five defects' cells with the usual potentials, a cutoff of 600 eV or four k-points moved an element's in r²SCAN by under 1% on average. No larger cell was tried, and no second code has repeated a film.", "lab_check": "Against seven measured couplings of Zn, Ga and O in crystalline oxides and hydroxides, r²SCAN's median miss was 20%, which misses our bar of 15%, LAK's 20% and HSE06's 18%. r²SCAN's were 20 to 26% too small at three Ga, 43% at the one Zn, and up to 17% too large at three O. With semicore potentials, which we tried afterwards, its median miss was 18%. We found none at In or H, or in a film.", "series": "Quadrupole couplings: added H atoms in amorphous InGaZnO₄ (cooled at 270 K/ps)", "cell": {"name": "cell 8, site 107", "atoms_with_no_defect": "In24 Ga24 Zn24 O96", "side_Å": 12.96, "film's_density_g/cm³": 5.75}, "charge": "−1", "hydrogen_is": "a hydroxyl", "atoms_within_4_Å_of_the_defect_or_described_below,_by_their_numbers_in_this_cell,_xyz_in_Å": "H 168: 0.00 0.00 0.00; O 116: 0.38 -0.57 -0.69; O 75: 1.32 1.55 0.85; Zn 51: 2.01 0.71 -1.11; Zn 69: 1.36 -2.07 0.06; O 101: -2.10 1.64 0.25; In 18: -2.66 -0.45 0.23; In 2: -1.32 -1.57 -1.97; Ga 46: 2.36 0.60 2.00; O 107: 2.79 -1.00 1.10; O 76: -2.52 0.45 -2.27; O 79: 1.47 2.63 -1.63; O 141: 2.25 -0.55 -2.60; Ga 25: 1.50 3.22 0.17; Zn 63: -2.23 1.92 2.08; O 90: 0.71 -3.03 1.86; O 153: 1.55 -0.39 3.34; O 77: 0.08 -3.18 -1.93; O 158: -0.78 1.93 3.31", "about_this_form": ["A wider search in r²SCAN has since found a lower form at this site and charge.", "Its H is bonded as at charge +1, and metals nearby trap the two further electrons. Except in Ga-rich films with no In, such forms nearly always lie over their site's form at +1 in HSE06, even with the Fermi level at the conduction edge."], "nuclei": [{"nucleus": "²H of atom 168", "is": "a hydroxyl's H", "neighbours_(and_how_many_O_each_metal_has)": "nearest O at 0.972 and 2.20 Å; its O has Zn at 1.95 Å (4 O), Zn at 2.11 Å (5 O), In at 2.35 Å (5 O)", "C_Q_MHz": {"r²SCAN": 0.28, "LAK": 0.279, "HSE06": 0.282}, "η": {"r²SCAN": 0.01, "LAK": 0.02, "HSE06": 0.01}}, {"nucleus": "¹⁷O of atom 116", "is": "a hydroxyl's O", "neighbours_(and_how_many_O_each_metal_has)": "Zn at 1.95 Å (4 O), Zn at 2.11 Å (5 O), In at 2.35 Å (5 O); H at 0.972 Å", "from_the_defect_Å": 0.97, "in_the_perfect_film": "Zn at 1.96 Å (4 O), In at 2.07 Å (5 O), In at 2.10 Å (5 O)", "moved_from_there_Å": 1.3, "in_the_perfect_film_in_r²SCAN": {"C_Q_MHz": 5.88, "η": 0.75}, "C_Q_MHz": {"r²SCAN": -5.83, "LAK": -6.09, "HSE06": -5.91}, "η": {"r²SCAN": 0.3, "LAK": 0.32, "HSE06": 0.3}}, {"nucleus": "¹¹⁵In of atom 18", "is": "a metal with a share of the trapped electrons", "neighbours": "O at 2.10, 2.16 and 2.25 Å; nearest metal In at 2.81 Å", "from_the_defect_Å": 2.71, "in_the_perfect_film": "O at 2.07, 2.07, 2.10, 2.21 and 2.34 Å; nearest metal Zn at 2.90 Å", "moved_from_there_Å": 0.52, "s_electrons_gained_in_r²SCAN": 0.21, "in_the_perfect_film_in_r²SCAN": {"C_Q_MHz": 212, "η": 0.86}, "C_Q_MHz": {"r²SCAN": -370, "LAK": -379, "HSE06": -393}, "η": {"r²SCAN": 0.62, "LAK": 0.6, "HSE06": 0.62}}], "other_atoms_within_4_Å": {"columns": "the atom (and its neighbours), its distance from the defect in Å, C_Q in MHz in the perfect film in r²SCAN, the same here in r²SCAN, LAK and HSE06, and η here in r²SCAN", "rows": ["O 75 (Ga2Zn) 2.20 4.25 -4.76 -4.46 -4.97 0.54", "Zn 51 (5 O, was 4 O) 2.40 20.7 19.1 19.4 19.3 0.30", "Zn 69 (4 O) 2.48 -22.0 -29.7 -29.9 -31.0 0.49", "O 101 (In2Zn) 2.68 5.05 4.45 4.07 4.62 0.75", "In 2 (5 O) 2.84 77 -154 -156 -166 0.51", "Ga 46 (4 O) 3.15 17.6 15.8 15.8 16.3 0.35", "O 107 (GaZn3) 3.16 -1.54 1.84 1.72 1.94 0.85", "O 76 (In3Zn, was In4Zn) 3.42 3.94 4.28 3.95 4.53 0.09", "O 79 (Ga2Zn) 3.43 3.38 3.93 3.66 4.10 0.74", "O 141 (GaZn2) 3.48 4.22 4.79 4.55 4.91 0.54", "Ga 25 (4 O) 3.56 -20.0 -19.5 -19.5 -20.5 0.53", "Zn 63 (4 O) 3.60 -26.5 -30.0 -30.1 -31.3 0.30", "O 90 (Ga2Zn2) 3.63 -2.94 -3.04 -2.87 -3.19 0.43", "O 153 (InGaZn) 3.70 4.84 4.55 4.24 4.74 0.25", "O 77 (InGaZn) 3.72 4.32 3.68 3.48 3.81 0.64", "O 158 (In2Zn) 3.91 4.34 3.86 3.55 4.08 0.81"]}, "run_times": ["r²SCAN ground state, with core levels and field gradients, in VASP, 2 runs (168 to 169 atoms): 765 to 843 s each on 16 vCPUs (AMD EPYC, Intel Xeon).", "LAK ground state, with core levels and field gradients, in VASP (169 atoms): 866 s on 16 vCPUs (Intel Xeon).", "HSE06 ground state, with core levels and field gradients, in VASP (169 atoms): 2,395 s on 16 vCPUs (Intel Xeon)."]}